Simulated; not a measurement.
{"formula": "Tl2Zn(H2P2O7)2·2H2O", "space_group": "P-1", "property": "refractive index and optical absorption", "method": {"name": "r²SCAN by independent particles, moved to HSE06's gap, without excitons, local fields, phonons or spin–orbit coupling", "program": "dft", "known_error": "In our tests on 54 crystals with direct gaps over 1.2 eV, it missed the refractive index measured below the gap by 3% on average, while Abbe numbers were about a quarter too high, and absorption near the edge was often only half the measured."}, "notes": ["If p, d or f levels of Tl form a band edge, spin–orbit coupling mixes them, which can brighten a weak or forbidden transition, though not one that parity forbids, and can shrink the spread between polarisations.", "The onsets share the error of HSE06's gap. In our tests on 56 compounds of Tl, Pb or Bi, HSE06 without spin–orbit coupling missed the measured gap by 0.5 eV on average, and was usually too wide.", "Coordinates of k are in the reciprocal axes of the conventional cell.", "The remaining notes are on the crystal's structure and ground state.", "The gap in r²SCAN is typically 20 to 30% too narrow, by our tests.", "With spin–orbit coupling a gap in r²SCAN is usually too narrow, so it needn't be nearer the real one than the gap without."], "caution": "Some of these results are doubtful; see the notes after them.", "structure": {"cell": {"a": 6.94, "b": 7.408, "c": 7.652, "alpha": 81.05, "beta": 72.29, "gamma": 85.02}, "sites": [["Tl", "2i", 0.3945, 0.7758, 0.1995], ["Zn", "1a", 0, 0, 0], ["H", "2i", 0.1223, 0.1839, 0.6484], ["H", "2i", 0.1108, 0.3203, 0.7909], ["H", "2i", 0.2369, 0.4587, 0.0387], ["H", "2i", 0.4375, 0.2331, 0.4189], ["P", "2i", 0.163, 0.2288, 0.2602], ["P", "2i", 0.2521, 0.6944, 0.7456], ["O", "2i", 0.0497, 0.2122, 0.7735], ["O", "2i", 0.0755, 0.7376, 0.6457], ["O", "2i", 0.1937, 0.1078, 0.1118], ["O", "2i", 0.247, 0.1558, 0.4175], ["O", "2i", 0.2506, 0.4206, 0.1697], ["O", "2i", 0.2276, 0.5007, 0.8441], ["O", "2i", 0.2466, 0.8384, 0.8656], ["O", "2i", 0.4398, 0.7072, 0.5704]], "relaxed_in": "r²SCAN", "starting_structure": "a calculated one from the Materials Project"}, "values": {"refractive_index_at_long_wavelengths": 1.64, "electronic_permittivity": 2.7, "refractive_index_at_589_nm": 1.66, "refractive_index_at_589_nm_by_polarisation": {"at 34° from a": 1.65, "at 27° from b": 1.65, "at 24° from c": 1.68}, "birefringence_at_long_wavelengths": 0.032, "birefringence_at_589_nm": 0.032, "abbe_number": 51, "onset_of_direct_absorption_at_1_per_μm_eV": 6.44, "onset_above_band_gap_eV": 0.06, "onset_of_direct_absorption_at_10_per_μm_eV": 6.59, "direct_absorption_at_589_nm_per_μm": 0, "efficiency_of_an_ideal_solar_cell_0.5_μm_thick_by_direct_absorption_percent": 0.0}, "ground_state": {"method": "r²SCAN", "program": "dft", "energy_above_hull_meV_per_atom": 0, "magnetic_order": "none"}, "notes_on_the_results": {"notes": ["Every transition is moved up by 0.86 eV, which makes the least direct gap 6.43 eV, as in HSE06. The band gap in HSE06 is 6.38 eV, and without phonons nothing is absorbed between the two.", "The transition across r²SCAN's least direct gap, at a point near k = (0, 0.4, 0.4), is weak: its Kane energy 2|p|²/m is 0.68 eV, as a mean over polarisations. The first transition at that point whose mean Kane energy is 1 eV or more lies 0.12 eV higher.", "Some polarisation reaches 1 per μm at 6.43 eV, and at 6.57 eV all of them do, a spread of 0.14 eV. The first polarisation lies at 50° from c and the last at 28° from a, 82° apart.", "Up to 13 eV, the mean ε₂, smoothed, has peaks of 2.9 at 8.5 eV and 2.4 at 11.3 eV.", "Spin–orbit coupling, which is left out, narrows the least direct gap by 0.31 eV, and may move the onsets by as much."]}, "run_times": {"this_property": ["HSE06 single point with band energies (31 atoms, 18 k-points, bands at 10 k-points): 37 s on 16 vCPUs (AMD EPYC).", "r²SCAN single point with independent-particle optics, 2 runs (31 atoms, 48 k-points): 21 s (1 k-point for the optics, 59 empty bands) and 3.6 min (90 empty bands) on 16 vCPUs (AMD EPYC).", "Together these used 73 vCPU-minutes."]}}